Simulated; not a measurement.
{"formula": "Ca2Au3Ga5", "space_group": "Ibam", "property": "plasma frequency and Fermi velocity", "method": {"name": "r²SCAN", "program": "The DFT code and BoltzTraP2 26.3.1", "known_error": "In our tests on 28 metals, its plasma frequencies missed the measured ones by 13% in the median and were mostly too high, most of all in the magnets Fe and FeSn, at 1.7 and 2.6 times the measured."}, "notes": ["BoltzTraP2 interpolated the bands from 4508 irreducible k-points. The sums over the Fermi surface are at 300 K, without spin–orbit coupling. The plasma frequency is Drude's, unscreened. All electrons are taken to have one mean free path λ, which isn't calculated. Correlations that make electrons heavier are left out."], "structure": {"cell": {"a": 11.044, "b": 11.96, "c": 6.052}, "sites": [["Ca", "8j", 0.2524, 0.1249, 0], ["Au", "4a", 0, 0, 0.25], ["Au", "8j", 0.1353, 0.3737, 0], ["Ga", "4b", 0.5, 0, 0.25], ["Ga", "8g", 0, 0.2462, 0.25], ["Ga", "8j", 0.138, 0.8763, 0]], "relaxed_in": "r²SCAN", "starting_structure": "a calculated one from the Alexandria database"}, "values": {"plasma_frequency_eV": 4.49, "rms_fermi_velocity_1e5_m_per_s": 6.46, "resistivity_times_mean_free_path_1e-16_ohm_m2": 16.9, "lowest_plasma_frequency_eV": 4.24, "highest_plasma_frequency_eV": 4.75, "resistivity_times_mean_free_path_along_best_axis_1e-16_ohm_m2": 14.4, "resistivity_times_mean_free_path_along_worst_axis_1e-16_ohm_m2": 20.0}, "ground_state": {"method": "r²SCAN", "program": "dft", "energy_above_hull_meV_per_atom": 0, "magnetic_order": "none"}, "notes_on_the_results": {"notes": ["The plasma frequency is 4.75 eV along c, 4.46 along b and 4.24 along a, with a root mean square of 4.49. On their own k-mesh, these sums have 0.37 states per eV and atom at the Fermi level.", "The resistivity times λ is 14.4 × 10⁻¹⁶ Ω m² along c, 17.4 along b and 20.0 along a, with a harmonic mean of 16.9."]}, "run_times": {"this_property": ["r²SCAN single point with band energies, 16 runs (20 atoms, 144 k-points): from 12 s (bands at 51 k-points) to 2.4 min (bands at 859 k-points) on 16 vCPUs, summing to 20 min.", "BoltzTraP2, band interpolation and Boltzmann transport, 5 runs (20 atoms): from 5 s (8 bands, 51 irreducible k-points) to 24 s (9 bands, 1,718 irreducible k-points) on 4 vCPUs (AMD EPYC), summing to 51 s.", "BoltzTraP2, band interpolation and Boltzmann transport (20 atoms, 9 bands, 4,508 irreducible k-points): 68 s on 32 vCPUs (AMD EPYC).", "Together these used 5.9 vCPU-hours."]}}